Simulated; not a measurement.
{"formula": "NaGaNpO5", "space_group": "C2/c", "property": "refractive index and optical absorption", "method": {"name": "r²SCAN by independent particles, moved to HSE06's gap, without excitons, local fields, phonons or spin–orbit coupling", "program": "dft", "known_error": "We have no test on magnets, and in our tests on 54 other crystals with direct gaps over 1.2 eV, it missed the refractive index measured below the gap by 3% on average."}, "notes": ["In a magnet one shift for all transitions is crude, and those within an ion's own shell, which colour many such crystals, are missing. With Np, spin–orbit coupling could lower the edge by anything from almost nothing to about 1.2 eV, and no value from this spectrum is corrected for that. If p, d or f levels of Np form a band edge, spin–orbit coupling mixes them, which can brighten a weak or forbidden transition, though not one that parity forbids. r²SCAN misplaces the f levels of Np, so the transitions from or to them are unreliable.", "Spin–orbit coupling, which is left out, splits a partly filled f shell, and may change the gap and this spectrum markedly.", "The onsets share the error of HSE06's gap. We have no test on such magnets, and in our tests on four magnetic dioxides of actinides HSE06 missed the measured gap by 0.3 eV on average.", "The remaining notes are on the crystal's structure and ground state.", "A partly filled 5f shell has several states in r²SCAN, and a calculation can end in one that is up to 0.1 eV per atom above the lowest, with another gap and another ranking of the magnetic orders.", "The ground state's moments on neptunium are the spins alone, without the orbital moments that spin–orbit coupling brings. The real moments on neptunium, and their order, may be quite different, or they may vanish.", "r²SCAN puts the filled 5f levels of neptunium too high and the empty ones too low, so the real gap may be much wider than r²SCAN's, as it was by 1.5 to 2 eV in our tests of three dioxides.", "With spin–orbit coupling a gap in r²SCAN is usually too narrow, so it needn't be nearer the real one than the gap without.", "r²SCAN can choose the wrong magnetic order, or give one to a crystal that really has none."], "caution": "The crystal's structure or ground state is in some doubt; see the notes after the results.", "values": {"refractive_index_at_long_wavelengths": 1.96, "electronic_permittivity": 3.86, "refractive_index_at_589_nm": 2.02, "refractive_index_at_589_nm_by_polarisation": {"along b": 2.0, "at 5° from a": 2.01, "nearly perpendicular to the ab plane": 2.05}, "birefringence_at_long_wavelengths": 0.037, "birefringence_at_589_nm": 0.05, "abbe_number": 23, "onset_of_direct_absorption_at_1_per_μm_eV": 4.38, "onset_above_band_gap_eV": 0.72, "onset_of_direct_absorption_at_10_per_μm_eV": 4.57, "direct_absorption_at_589_nm_per_μm": 0, "efficiency_of_an_ideal_solar_cell_0.5_μm_thick_by_direct_absorption_percent": 0.0}, "structure": {"cell": {"a": 6.934, "b": 9.291, "c": 7.82, "beta": 114.96}, "sites": [["Na", "4e", 0, 0.3347, 0.25], ["Ga", "4e", 0, 0.6889, 0.25], ["Np", "4a", 0, 0, 0], ["O", "4e", 0, 0.0807, 0.25], ["O", "8f", 0.1122, 0.1969, 0.6229], ["O", "8f", 0.1939, 0.4361, 0.9168]], "relaxed_in": "r²SCAN", "starting_structure": "a calculated one from the Alexandria database"}, "ground_state": {"method": "r²SCAN", "program": "dft", "energy_above_hull_meV_per_atom": 67, "magnetic_order": "antiferromagnetic"}, "notes_on_the_results": {"notes": ["Every transition is moved up by 1.75 eV, which makes the least direct gap 3.66 eV, as in HSE06. That is also its band gap.", "The transition across r²SCAN's least direct gap is forbidden or nearly so: its Kane energy 2|p|²/m is under 0.01 eV. No transition at that point up to 3.0 eV higher has a mean Kane energy of 1 eV.", "Direct absorption that is under 1 per μm, but can still matter in a thick piece, begins at the least direct gap of 3.66 eV.", "The polarisations' onsets lie close together: their spread, from where one reaches 1 per μm to where all do, is 0.05 eV.", "Up to 11 eV, the mean ε₂, smoothed by 0.1 eV, has peaks of 3.7 at 4.8 eV, 4.8 at 7.3 eV and 2.4 at 9.9 eV.", "The remaining notes are on the crystal's structure and ground state.", "The ground state's band edges weren't searched for again with spin–orbit coupling, so its gap with that may be too wide."]}, "run_times": {"this_property": ["HSE06 single point with band energies, 2 runs (32 atoms, 20 k-points, bands at 7 k-points, spin-polarised): 9.3 to 23 min each on 16 vCPUs.", "PBEsol+U single point, 2 runs (32 atoms, 6 k-points, spin-polarised): 25 to 43 s each on 4 vCPUs (Intel Xeon).", "PBEsol+U search for the lowest filling of the orbitals (32 atoms, 6 k-points, spin-polarised, light settings): 46 s on 4 vCPUs (Intel Xeon).", "r²SCAN single point with independent-particle optics, 2 runs (32 atoms, 90 k-points, spin-polarised): 2.0 min (1 k-point for the optics, 94 empty bands) and 61 min (145 empty bands, k·p interpolation between the k-points) on 16 vCPUs (Intel Xeon).", "Together these used 26 vCPU-hours."]}}